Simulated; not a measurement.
{"film": "amorphous In–Ga–Zn oxide (In:Ga:Zn = 1:2:1)", "defect": "one H in an oxygen vacancy", "method": "Plane-wave PAW DFT in VASP 6.6.1, with the potentials In_d, Ga_d_GW, Zn, O and H, at 450 eV, in a periodic amorphous cell of about 72 metal atoms, made self-consistent at the one k-point (¼, ¼, ¼). Each run begins with a rough one in PBEsol, which in a charged cell gives a BRMIX warning, as it starts from neutral atoms. Every run is a single point at a structure that r²SCAN relaxed in our DFT code, in a cell that a learned potential had quenched. A defect's structure is a minimum from a search about one site. It needn't be the lowest there, nor its charge the stable one. The cell has one defect for about 100 O, and a uniform background cancels any charge. Its O are matched to the perfect film's by the least movement, which also names any vacant site, and a distance from the defect is from the nearest of that site and its H. r²SCAN and LAK are meta-GGAs, and HSE06 is a screened hybrid. A quadrupole coupling, as NMR sees it, is C_Q = eQV_zz/h, where V_zz is the largest principal value in size of the electric field gradient at the nucleus, with the atoms at rest and no spin. η is that tensor's asymmetry, from 0 to 1, and near 1 the sign of C_Q means little. Q is 2.85783 for ²H, −25.58 for ¹⁷O, 772 for ¹¹⁵In, 107 for ⁷¹Ga and 122 for ⁶⁷Zn, in mb (Pyykkö, Mol. Phys. 116, 1328, 2018), the last good to 8%. The cores are frozen, so their polarisation is left out. The atoms described are any H, any hydroxyl's O, the nearest metal to any H on metal and, where electrons are trapped, the nearby metal or pair of metals whose spheres gain most s electrons in r²SCAN. Beside an H, those must also match the metals that hold the electrons in our DFT code. If that leaves no O or no metal, the most changed one is added, which is that within 4 Å whose 1s level the defect moves most, up or down. In, Ga and Zn count as bonded to O within 2.65, 2.35 and 2.5 Å, and to H within 2.45, 2.2 and 2.25, and H to O within 1.3.", "film's_making": "The film is modelled by 8 cubic, periodic and stoichiometric cells of 171 atoms, with no surface and no hydrogen of their own. A learned potential cooled each from a melt, at 10 K/ps from 1,900 to 700 K, at no pressure. r²SCAN relaxed the cells to zero pressure, though a cube keeps a shear stress of about 1 GPa, and aged them: it put a vacancy (neutral, and +2) or a proton at each O, or a hydride beside each metal atom, relaxed, undid that and relaxed again, and kept any form that was over 0.04 eV lower with no O–O or metal–metal bond. A wider search can still find lower ones. A sputtered or ALD film isn't made so, and its structure may differ.", "known_errors": "Against PySCF's r²SCAN with all electrons in 11 small molecules, the gradients at In, Ga and Zn were on average 10 to 12% too small with the usual potentials, and 2 to 4% with semicore ones, which free the next s and p shells. With either they were about 4% too small at O, and 3% too large at H. In four cells of amorphous InGaZnO₄, semicore potentials raised In's by 10%, Ga's by 9% and Zn's by 4%. No value here is corrected for that. In five defects' cells with the usual potentials, a cutoff of 600 eV or four k-points moved an element's in r²SCAN by under 1% on average. No larger cell was tried, and no second code has repeated a film.", "lab_check": "Against seven measured couplings of Zn, Ga and O in crystalline oxides and hydroxides, r²SCAN's median miss was 20%, which misses our bar of 15%, LAK's 20% and HSE06's 18%. r²SCAN's were 20 to 26% too small at three Ga, 43% at the one Zn, and up to 17% too large at three O. With semicore potentials, which we tried afterwards, its median miss was 18%. We found none at In or H, or in a film.", "series": "Quadrupole couplings: single H atoms in oxygen vacancies in amorphous In–Ga–Zn oxide (In:Ga:Zn = 1:2:1)", "cell": {"name": "cell 6, site 161", "atoms_with_no_defect": "In18 Ga36 Zn18 O99", "side_Å": 13.02, "film's_density_g/cm³": 5.66}, "charge": "+1", "hydrogen_is": "H on metal", "metals_about_the_vacant_site_in_the_perfect_film": "InGaZn", "atoms_within_4_Å_of_the_defect_or_described_below,_by_their_numbers_in_this_cell,_xyz_in_Å": "the vacant site: 0.59 0.21 -0.08; H 170: 0.00 0.00 0.00; Ga 32: -1.17 0.97 -0.68; Zn 59: 0.19 -0.53 1.69; O 96: -0.15 2.25 -1.93; O 79: 0.44 1.09 2.64; In 15: 3.45 -0.02 -0.53; O 78: -1.34 2.57 0.38; O 74: -2.92 0.44 0.09; O 102: -1.84 0.24 -2.32; O 80: 2.75 1.57 -1.68; O 85: -1.51 -1.23 2.31; O 72: 2.58 -1.69 -1.36; Ga 18: -0.02 2.60 1.78; O 92: 3.27 0.09 1.57; O 142: 1.42 -1.94 2.14; Ga 37: 1.31 1.59 -2.91; O 161: -0.19 -2.23 -2.62; O 143: 1.11 3.64 0.73; O 94: 1.14 -0.11 -3.61; Ga 20: 1.56 -1.78 -2.91; Zn 62: -3.17 -0.94 -1.63; Ga 40: 3.23 -1.63 2.26", "nuclei": [{"nucleus": "²H of atom 170", "is": "an H on metal", "neighbours_(and_how_many_O_each_metal_has)": "Ga at 1.66 Å (4 O), Zn at 1.78 Å (3 O); nearest O at 2.89 and 2.92 Å", "C_Q_MHz": {"r²SCAN": 0.066, "LAK": 0.069, "HSE06": 0.069}, "η": {"r²SCAN": 0.27, "LAK": 0.27, "HSE06": 0.28}}, {"nucleus": "¹⁷O of atom 72", "is": "the most changed O within 4 Å", "neighbours_(and_how_many_O_each_metal_has)": "Ga at 1.85 Å (4 O), Zn at 1.92 Å (4 O), In at 2.06 Å (4 O)", "from_the_defect_Å": 3.04, "in_the_perfect_film": "Ga at 1.83 Å (4 O), Zn at 1.89 Å (4 O), In at 2.08 Å (5 O)", "moved_from_there_Å": 0.05, "in_the_perfect_film_in_r²SCAN": {"C_Q_MHz": 6.19, "η": 0.35}, "C_Q_MHz": {"r²SCAN": 5.87, "LAK": 5.47, "HSE06": 6.05}, "η": {"r²SCAN": 0.61, "LAK": 0.62, "HSE06": 0.64}}, {"nucleus": "⁷¹Ga of atom 32", "is": "the nearest metal to an H on metal", "neighbours": "O at 1.92, 1.93, 1.98 and 2.06 Å; H at 1.66 Å; nearest metal Zn at 2.88 Å", "from_the_defect_Å": 1.66, "in_the_perfect_film": "O at 1.85, 1.92, 1.94, 2.05 and 2.14 Å; nearest metal Zn at 2.89 Å", "moved_from_there_Å": 0.23, "in_the_perfect_film_in_r²SCAN": {"C_Q_MHz": 17.0, "η": 0.46}, "C_Q_MHz": {"r²SCAN": -10.0, "LAK": -10.1, "HSE06": -10.5}, "η": {"r²SCAN": 0.39, "LAK": 0.41, "HSE06": 0.36}}], "other_atoms_within_4_Å": {"columns": "the atom (and its neighbours), its distance from the defect in Å, C_Q in MHz in the perfect film in r²SCAN, the same here in r²SCAN, LAK and HSE06, and η here in r²SCAN", "rows": ["Zn 59 (3 O and 1 H, was 4 O) 1.78 13.2 16.6 16.7 16.8 0.76", "O 96 (InGa2Zn) 2.85 -2.41 2.51 2.40 2.61 0.69", "O 79 (GaZn2) 2.87 5.15 5.41 5.10 5.57 0.34", "In 15 (4 O, was 5 O) 2.91 185 -184 -181 195 0.99", "O 78 (In2Ga2) 2.92 2.52 2.78 2.61 2.84 0.43", "O 74 (In2GaZn) 2.95 4.37 4.69 4.37 4.93 0.12", "O 102 (InGaZn2) 2.98 2.86 3.02 2.81 3.16 0.74", "O 80 (InGa2) 3.01 5.91 6.00 5.52 6.27 0.15", "O 85 (Ga2Zn) 3.03 5.08 4.80 4.52 4.94 0.45", "Ga 18 (4 O) 3.09 -21.5 19.6 19.7 20.3 0.78", "O 92 (InGa2) 3.15 6.94 6.48 6.12 6.67 0.13", "O 142 (Ga2Zn) 3.20 4.85 5.11 4.68 5.35 0.10", "Ga 37 (4 O) 3.23 12.1 14.0 14.0 14.5 0.82", "O 161 (InGa2) 3.45 5.34 5.11 4.76 5.29 0.65", "O 143 (InGa2) 3.56 4.73 4.77 4.33 5.01 0.08", "O 94 (InGa2) 3.58 -3.80 -3.77 -3.49 -3.94 0.93", "Ga 20 (4 O) 3.59 10.5 9.1 9.1 9.4 0.69", "Zn 62 (4 O) 3.69 41.3 45.1 45.9 45.4 0.50", "Ga 40 (4 O) 3.99 -9.7 -10.9 -10.8 -11.4 0.31"]}, "run_times": ["r²SCAN ground state, with core levels and field gradients, in VASP, 2 runs (171 atoms): 510 to 1,251 s each on 16 vCPUs (AMD EPYC, Intel Xeon).", "LAK ground state, with core levels and field gradients, in VASP (171 atoms): 660 s on 16 vCPUs (Intel Xeon).", "HSE06 ground state, with core levels and field gradients, in VASP (171 atoms): 3,329 s on 16 vCPUs (AMD EPYC)."]}